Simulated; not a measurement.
{"material": "Ca(111) on W-ended WC(0001) (tungsten carbide structure)", "family": "metal films on conducting carbides and nitrides", "design": {"metal": "Ca(111)", "substrate": "WC(0001):W"}, "interface": "Ca(111) on W-ended WC(0001) (tungsten carbide structure)", "metal_structure": "fcc", "model": "A clean film on a clean face, at 0 K. It is strained to a common cell with at least six of its atoms to a layer, and never to a smaller one or a multiple of that, even where the two lattices match, so it usually meets the face at many different sites. The work of adhesion is the work to part them, or twice the metal's surface energy if that is less. The contact angle follows from it by the Young–Dupré equation.", "method": "r²SCAN+rVV10 with PAW at 450 eV, in the DFT code. The learned potential PET-MAD searched for the face's reconstruction and the film's placing, and DFT relaxed the lowest that it found, with the ceramic's lower half held and the film's outer layers rigid. There is no dipole correction. Each material's crystal and surface energy, and an insulator's band edges, were calculated once beforehand, and aren't among this design's timed runs.", "check_against_measurements": {"summary": "The work of adhesion was compared with published wetting, mostly read at second hand (Samsonov 1980, Xiao 1996, Nicholas 1998, Frage 2002, and others). Nearly all is of liquid drops, whose works were divided by 0.78, the median ratio of the liquids' measured tensions to the calculated surface energies. Only six pairs on these crystals were scored, too few for a verdict. Changes between Ag, Cu, Co and Ni on TiN were 0.89 J/m² off, against 1.68 for predicting none. The one change of substrate was 2.7 J/m² off, against a single doubtful angle for Co on ZrN, so the least change is supported only for a change of metal. On TiN and TiC, Ag, Cu, Co and Sn came out 0.5 to 1.2 J/m² too high. Pairs that reacted in the laboratory or were disputed were left out, though some are allowed here, such as Co on TiC. The angle was not scored, and the height is unchecked. Those six are all on the rock salt structure. Two that were found later, Cu on Mo₂C and Ag on Ti₂SnC, were missed by 0.1 and 0.2 J/m². The second was calculated to wet fully, so its value is just twice silver's surface energy. The other structures are unchecked, as are films of Sb, Bi and compounds.", "properties": {"work of adhesion": {"bar": "missed, with an error in a change of 1.30 J/m² where at most 0.45 was allowed, on 4 independent changes where 8 were needed", "least_change_taken_as_resolved": "1.5 J/m²"}}}, "work_of_adhesion_J_per_m2": 1.12, "work_to_part_J_per_m2": 2.21, "work_to_part_before_sides_relax_J_per_m2": 2.25, "work_to_part_by_PET_MAD_J_per_m2": 2.22, "given_back_as_sides_relax_J_per_m2": {"film": 0.01, "ceramic": 0.02}, "contact_angle_degrees": 0, "metal_surface_energy_J_per_m2": 0.56, "ceramic_surface_energy_mean_of_both_faces_J_per_m2": 5.39, "first_layer_above_highest_ceramic_atom_angstrom": 2.84, "first_layer_to_nearest_ceramic_atom": {"Ca–W": {"least_angstrom": 2.95, "mean_angstrom": 3.09, "film_atoms": 7, "film_atoms_near_the_least": 7, "near_means_within_angstrom": 0.35}, "Ca–C": {"least_angstrom": 4.25, "mean_angstrom": 4.36, "film_atoms": 7, "film_atoms_near_the_least": 7, "near_means_within_angstrom": 0.35}}, "in_the_top_angstrom_of_a_cell_of_the_bare_face": "1 W", "area_angstrom2": 95.1, "film_principal_strains": [0.0097, 0.0097], "angle_as_laid_between_film_shortest_in_plane_bond_and_face_shortest_repeat_degrees": 5.2, "k_mesh": [3, 3, 1], "structure_relaxed_by_PET_MAD": {"cell_angstrom": [[-10.173, 2.517, 0.0], [-7.267, -7.552, 0.0], [0.0, 0.0, 30.311]], "elements": ["W", "W", "W", "W", "W", "W", "W", "W", "W", "W", "W", "W", "W", "C", "C", "C", "C", "C", "C", "C", "C", "C", "C", "C", "C", "C", "W", "W", "W", "W", "W", "W", "W", "W", "W", "W", "W", "W", "W", "C", "C", "C", "C", "C", "C", "C", "C", "C", "C", "C", "C", "C", "W", "W", "W", "W", "W", "W", "W", "W", "W", "W", "W", "W", "W", "C", "C", "C", "C", "C", "C", "C", "C", "C", "C", "C", "C", "C", "Ca", "Ca", "Ca", "Ca", "Ca", "Ca", "Ca", "Ca", "Ca", "Ca", "Ca", "Ca", "Ca", "Ca", "Ca", "Ca", "Ca", "Ca", "Ca", "Ca", "Ca", "Ca", "Ca", "Ca", "Ca", "Ca", "Ca", "Ca"], "positions_angstrom": [[-14.533, -5.034, 12.317], [-13.124, -2.505, 12.281], [-11.66, -0.02, 12.269], [-11.621, -5.058, 12.311], [-10.179, -2.503, 12.317], [-8.701, 0.006, 12.314], [-8.702, -5.039, 12.316], [-7.227, -2.48, 12.268], [-5.768, -0.017, 12.254], [-5.823, -4.996, 12.276], [-4.362, -2.514, 12.197], [-2.903, -0.051, 12.262], [-7.268, -7.567, 12.314], [-7.259, 0.841, 10.906], [-13.073, -4.196, 10.907], [-11.631, -1.691, 10.895], [-4.344, 0.843, 10.885], [-10.172, -4.194, 10.912], [-8.723, -1.68, 10.903], [-8.72, -6.711, 10.904], [-7.277, -4.186, 10.895], [-5.818, -1.669, 10.856], [-15.99, -4.194, 10.912], [-4.367, -4.206, 10.867], [-2.896, -1.682, 10.858], [-10.172, 0.83, 10.909], [-14.534, -5.033, 9.483], [-13.078, -2.524, 9.472], [-11.62, -0.005, 9.469], [-11.624, -5.03, 9.481], [-10.173, -2.52, 9.483], [-8.72, 0.0, 9.482], [-8.723, -5.033, 9.482], [-7.274, -2.516, 9.468], [-5.814, 0.008, 9.464], [-5.82, -5.039, 9.472], [-4.36, -2.519, 9.45], [-2.9, 0.005, 9.466], [0.001, -0.001, 9.482], [-7.267, 0.839, 8.089], [-13.08, -4.196, 8.089], [-11.627, -1.678, 8.089], [-4.36, 0.839, 8.089], [-10.173, -4.196, 8.089], [-8.72, -1.678, 8.089], [-8.72, -6.713, 8.089], [-7.267, -4.196, 8.089], [-5.813, -1.678, 8.089], [-15.987, -4.196, 8.089], [-4.36, -4.196, 8.089], [-2.907, -1.678, 8.089], [-10.173, 0.839, 8.089], [-14.537, -5.033, 6.59], [-13.083, -2.516, 6.59], [-11.63, 0.001, 6.59], [-11.63, -5.033, 6.59], [-10.177, -2.516, 6.59], [-8.723, 0.001, 6.59], [-8.723, -5.033, 6.59], [-7.27, -2.516, 6.59], [-5.817, 0.001, 6.59], [-5.817, -5.033, 6.59], [-4.363, -2.516, 6.59], [-2.91, 0.001, 6.59], [-7.27, -7.551, 6.59], [-7.273, 0.84, 5.5], [-13.087, -4.195, 5.5], [-11.633, -1.677, 5.5], [-4.367, 0.84, 5.5], [-10.18, -4.195, 5.5], [-8.727, -1.677, 5.5], [-8.727, -6.712, 5.5], [-7.273, -4.195, 5.5], [-5.82, -1.677, 5.5], [-15.993, -4.195, 5.5], [-4.367, -4.195, 5.5], [-2.913, -1.677, 5.5], [-10.18, 0.84, 5.5], [-8.299, -3.064, 15.032], [-4.294, -2.638, 15.012], [-10.47, 0.24, 15.056], [-6.619, 0.606, 15.051], [-9.888, -6.525, 15.052], [-16.098, -3.772, 15.047], [-12.102, -3.375, 15.04], [-10.299, -2.051, 18.399], [-6.357, -1.695, 18.379], [-2.421, -1.33, 18.379], [-8.642, 1.547, 18.397], [-11.966, -5.642, 18.394], [-8.02, -5.288, 18.396], [-14.245, -2.4, 18.379], [-12.38, -1.105, 21.607], [-8.435, -0.745, 21.607], [-4.49, -0.386, 21.607], [-0.546, -0.026, 21.607], [-14.041, -4.701, 21.607], [-10.096, -4.341, 21.607], [-6.151, -3.982, 21.607], [-8.228, -3.023, 24.811], [-4.283, -2.663, 24.811], [-10.511, 0.214, 24.811], [-6.567, 0.573, 24.811], [-9.888, -6.619, 24.811], [-16.117, -3.742, 24.811], [-12.172, -3.382, 24.811]]}, "structure_relaxed_by_DFT": {"cell_angstrom": [[-10.173, 2.517, 0.0], [-7.267, -7.552, 0.0], [0.0, 0.0, 30.311]], "elements": ["W", "W", "W", "W", "W", "W", "W", "W", "W", "W", "W", "W", "W", "C", "C", "C", "C", "C", "C", "C", "C", "C", "C", "C", "C", "C", "W", "W", "W", "W", "W", "W", "W", "W", "W", "W", "W", "W", "W", "C", "C", "C", "C", "C", "C", "C", "C", "C", "C", "C", "C", "C", "W", "W", "W", "W", "W", "W", "W", "W", "W", "W", "W", "W", "W", "C", "C", "C", "C", "C", "C", "C", "C", "C", "C", "C", "C", "C", "Ca", "Ca", "Ca", "Ca", "Ca", "Ca", "Ca", "Ca", "Ca", "Ca", "Ca", "Ca", "Ca", "Ca", "Ca", "Ca", "Ca", "Ca", "Ca", "Ca", "Ca", "Ca", "Ca", "Ca", "Ca", "Ca", "Ca", "Ca"], "positions_angstrom": [[-14.535, -5.031, 12.303], [-13.114, -2.502, 12.266], [-11.657, -0.011, 12.261], [-11.626, -5.054, 12.293], [-10.179, -2.506, 12.299], [-8.705, 0.005, 12.298], [-8.709, -5.037, 12.298], [-7.24, -2.49, 12.254], [-5.784, -0.012, 12.249], [-5.819, -5.004, 12.268], [-4.366, -2.512, 12.218], [-2.905, -0.036, 12.248], [-7.273, -7.564, 12.302], [-7.265, 0.844, 10.927], [-13.08, -4.199, 10.932], [-11.627, -1.689, 10.92], [-4.35, 0.846, 10.907], [-10.173, -4.194, 10.942], [-8.727, -1.674, 10.928], [-8.714, -6.711, 10.927], [-7.277, -4.19, 10.917], [-5.816, -1.671, 10.883], [-15.99, -4.195, 10.935], [-4.368, -4.201, 10.894], [-2.901, -1.684, 10.885], [-10.173, 0.836, 10.931], [-14.535, -5.034, 9.473], [-13.079, -2.523, 9.463], [-11.621, -0.002, 9.461], [-11.626, -5.031, 9.471], [-10.174, -2.518, 9.472], [-8.722, 0.002, 9.471], [-8.722, -5.034, 9.472], [-7.274, -2.517, 9.46], [-5.816, 0.006, 9.458], [-5.817, -5.039, 9.463], [-4.36, -2.519, 9.447], [-2.903, 0.005, 9.458], [0.002, 0.0, 9.472], [-7.267, 0.839, 8.089], [-13.08, -4.196, 8.089], [-11.627, -1.678, 8.089], [-4.36, 0.839, 8.089], [-10.173, -4.196, 8.089], [-8.72, -1.678, 8.089], [-8.72, -6.713, 8.089], [-7.267, -4.196, 8.089], [-5.813, -1.678, 8.089], [-15.987, -4.196, 8.089], [-4.36, -4.196, 8.089], [-2.907, -1.678, 8.089], [-10.173, 0.839, 8.089], [-14.537, -5.033, 6.59], [-13.083, -2.516, 6.59], [-11.63, 0.001, 6.59], [-11.63, -5.033, 6.59], [-10.177, -2.516, 6.59], [-8.723, 0.001, 6.59], [-8.723, -5.033, 6.59], [-7.27, -2.516, 6.59], [-5.817, 0.001, 6.59], [-5.817, -5.033, 6.59], [-4.363, -2.516, 6.59], [-2.91, 0.001, 6.59], [-7.27, -7.551, 6.59], [-7.273, 0.84, 5.5], [-13.087, -4.195, 5.5], [-11.633, -1.677, 5.5], [-4.367, 0.84, 5.5], [-10.18, -4.195, 5.5], [-8.727, -1.677, 5.5], [-8.727, -6.712, 5.5], [-7.273, -4.195, 5.5], [-5.82, -1.677, 5.5], [-15.993, -4.195, 5.5], [-4.367, -4.195, 5.5], [-2.913, -1.677, 5.5], [-10.18, 0.84, 5.5], [-8.257, -3.057, 15.114], [-4.271, -2.672, 15.166], [-10.484, 0.217, 15.147], [-6.589, 0.593, 15.151], [-9.905, -6.571, 15.127], [-16.116, -3.758, 15.156], [-12.128, -3.373, 15.115], [-10.301, -2.062, 18.379], [-6.357, -1.706, 18.387], [-2.42, -1.337, 18.388], [-8.642, 1.534, 18.399], [-11.964, -5.655, 18.382], [-8.022, -5.294, 18.381], [-14.24, -2.414, 18.388], [-12.379, -1.1, 21.571], [-8.435, -0.74, 21.571], [-4.49, -0.38, 21.571], [-0.545, -0.021, 21.571], [-14.04, -4.696, 21.571], [-10.096, -4.336, 21.571], [-6.151, -3.976, 21.571], [-8.227, -3.018, 24.774], [-4.282, -2.658, 24.774], [-10.511, 0.219, 24.774], [-6.566, 0.578, 24.774], [-9.888, -6.614, 24.774], [-16.116, -3.737, 24.774], [-12.172, -3.377, 24.774]]}, "work_of_adhesion_is_capped": "The calculated work to part is larger than the metal's own work of cohesion, so the work of adhesion is the latter. The work to part is the interface's, and a margin of under about 0.1 J/m² doesn't settle which would break first.", "run_times": ["search of a film's placings with PET-MAD (106 atoms): 56 s on 16 vCPUs (AMD EPYC).", "r²SCAN+rVV10 relaxation of a slab, 5 runs (28 to 106 atoms): 30 to 336 s each on 16 vCPUs (Intel Xeon)."]}